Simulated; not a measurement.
{"formula": "Th3Ni3Sn4", "space_group": "I-43d", "property": "optical response and colour of a metal", "method": {"name": "r²SCAN", "program": "dft", "known_error": "In our tests on 21 metals, its reflectance near 633 nm missed the measured one by 4 percentage points in the median, but by 19 to 28 in copper, TiN and AuAl₂, and in an earlier test by 38 in VN."}, "notes": ["The spectrum is that of independent particles, without local fields or spin–orbit coupling. The free electrons' damping isn't calculated, but taken as 0.1 eV. The transitions between bands are smeared by 0.1 eV, and their lifetimes, which would smooth peaks and dips, are left out.", "A reflectance is a flat surface's at normal incidence, and the colour is that of its mirror reflection in daylight. They and ε are means over polarisations. The film is free-standing and has that mean ε, and the sunlight is AM1.5G. The sphere is far smaller than the wavelength, and a value for a range is a mean over photon energy.", "The lowest plasmon is taken as the first energy at which ε₁ rises through zero with an ε₂ under 2, or under 5 if that zero is sharp. The strongest peak of energy loss can lie far higher. Over 8 eV ε₁ often grazes zero, so the plasmon can be many eV wide, and another zero could have counted. Its energy hasn't been tested against measurement."], "structure": {"cell": {"a": 9.656}, "sites": [["Th", "12a", 0.375, 0, 0.25], ["Ni", "12b", 0.875, 0, 0.25], ["Sn", "16c", 0.0768, 0.0768, 0.0768]], "relaxed_in": "r²SCAN", "starting_structure": "a calculated one from the Materials Project"}, "values": {"unscreened_plasma_energy_of_free_electrons_eV": 1.48, "lowest_plasmon_eV": 14.46, "interband_onset_eV": null, "reflectance_percent": {"450 nm": 50, "550 nm": 53, "633 nm": 48, "650 nm": 48}, "permittivity_at_633_nm": {"ε1": 10, "ε2": 19}, "interband_ε2": {"0.5 eV": 87, "0.75 eV": 49, "1 eV": 26, "1.25 eV": 18, "1.5 eV": 15, "2 eV": 19, "3 eV": 16, "5 eV": 9.6}, "colour_CIELAB": {"L*": 77, "a*": -5, "b*": 2, "C*": 5}, "sunlight_absorbed_by_an_opaque_piece_percent": 47, "daylight_through_a_10_nm_film_percent": 19, "absorption_of_a_small_sphere_in_water_um2_per_um3": {"400 to 700 nm": 12, "700 to 1350 nm": 6.1}, "mean_interband_ε2_from_800_to_2500_nm": 35}, "ground_state": {"method": "r²SCAN", "program": "dft", "energy_above_hull_meV_per_atom": 20, "magnetic_order": "none"}, "notes_on_the_results": {"notes": ["The mean ε₁ first rises through zero at 1.16 eV, but with an ε₂ of 18 that is too damped to count as a plasmon. The lowest zero that is sharp, or has little loss, is the plasmon at 14.46 eV.", "Up to 8 eV, the mean ε₂ of the transitions between bands has a local peak of 24 at 2.2 eV. It is already over 1 at 0.3 eV, the lowest energy that is looked at, so no onset is given. A clear window, in which it stays under 1 just above the plasmon, is looked for only where the plasmon lies under 5 eV.", "Between 0.5 and 5 eV, a small sphere of it in water absorbs with its most prominent peak at 1.44 eV, where its cross-section for each volume is 7.4 μm² per μm³ and ε is 5.2 + 16i. By 5 eV that cross-section has risen further, to 54. The sphere's plasmon needs ε₁ near −3.5 and a small ε₂."]}, "run_times": {"this_property": ["r²SCAN single point with independent-particle optics (20 atoms, 6×6×6 k-mesh, 228 empty bands, k·p interpolation between the k-points): 1.9 min on one H100 GPU."]}}